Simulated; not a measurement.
{"property": "core-level binding energies and their shifts (XPS)", "surface": "dried amorphous SiO₂, with strained, exposed Si and 1.4 free OH per nm²", "species": "AlEt3 (triethylaluminium), adsorbed whole. Its Al is bonded to 1 O of the surface.", "structure_from": "r²SCAN+rVV10 in our DFT code relaxed it, after a search with a learned potential. It's the lowest structure found in which the adsorbate stays whole, but the search also met a lower product of a reaction. In that functional it lies at -1.21 eV from the clean slab and the free adsorbate.", "series": ["Core levels after adsorption of compounds of Al on dried amorphous SiO₂, with strained, exposed Si and 1.4 free OH per nm², changing the ligands", "Core levels after adsorption of AlEt3 on amorphous SiO₂, changing how the surface is ended"], "slab": "The slab was cut from a glass that the learned potential PET-MAD-S 1.6 quenched from the melt, and that r²SCAN+rVV10 relaxed to zero stress. Its lower part is held, and the cut bonds there are capped with H or OH. That potential chose which silanols to condense, and annealed the top, and r²SCAN+rVV10 then chose among several forms. Here its cell has 58 O, 29 Si, 23 H, Al and 6 C in all, on 1.45 nm², which makes 0.69 of the added species per nm². This is one patch of 1.5 nm² of one glass, whose sites differ from each other and from other patches'. It has strained small rings, and hollows about 5 Å deep. Its two silanols are a vicinal pair, with no hydrogen bond. One top Si is strongly flattened, and may be unusually reactive. The clean face is metastable, as a rearranged form of a slab of 95 atoms lies about 2.4 eV lower in r²SCAN+rVV10.", "definition": "A binding energy is the energy that takes one electron out of that atom's core shell, with the other electrons relaxed and the nuclei held, as in the main line of an X-ray photoelectron spectrum (XPS). It counts from the clean face's vacuum level, with the substrate's own lines held where they are on the clean face, as spectra are aligned in practice. A measured spectrum counts from the sample's Fermi level, and so lies several eV lower, so it's the distances between the lines here, the substrate's included, that compare with one. A shift is this line less the other, so that a positive one is a higher binding energy. Its initial-state part is the change in the depth of the shell's Kohn–Sham level without a hole, and its final-state part is the rest, which is negative where the hole is better screened. Satellites, multiplets and vibrations are left out.", "method": "Plane-wave PAW DFT in VASP 6.6.1, in r²SCAN, HSE06 and PBEsol, all on that one structure, with a cutoff of 450 eV, real-space projectors, Gaussian smearing of 0.05 eV, the Γ point, and the Coulomb kernel cut off across the vacuum. The PAW files are O, Si_GW, H, Al_GW and C. Each energy is the difference of two self-consistent total energies, with and without the hole (ΔSCF). The hole is spherical and has no spin, and the rest of the core is frozen. The runs have no spin. The electron leaves the slab. Our own classical correction turns the thin slab, with a hole in every cell, into a thick solid with one hole. It treats the hole as a charge in a layered dielectric (after Komsa and Pasquarello, Phys. Rev. Lett. 110, 095505, 2013), whose permittivity is the slab's own answer to a field in r²SCAN. With a hole the bands' fillings are held, with few or no empty bands, so VASP's warnings of too few bands and of their order are expected. The energy is minimised until a step gains under 3 meV, or for at most 16 steps (twice, if those still gain over 30), in PBEsol from the ground state's orbitals, and then in each other functional from the last one's. That aims at the state which grows out of the ground state, though where the hole pulls an empty level down, electrons can drift into it. Charges are Bader's, from critic2, and count the hole's own. They're only a rough guide to a shift, since a hole makes its atom's basin swell, and the border between two atoms of one element moves easily. So a species' gain of Bader electrons overstates what the hole draws from the slab, most of all where its atom is bonded to the surface. A bond here is a distance within about 0.4 Å of the sum of two covalent radii.", "scale": "The calculation gives only differences, so each functional is made to match one measured line of each element, which no shift depends on: Al 2p3/2 at 72.7 eV from the Fermi level in aluminium (as given by Preobrajenski et al., 2021), with HSE06 made to match r²SCAN on AlCl3 gas instead; C 1s at 290.84 eV in CH4 gas (as given by Wang and Chong, 2025); O 1s at 539.9 eV in H2O gas (as given by Ozaki et al., 2016); Si 2p3/2 at 107.1 eV in SiH4 gas (our estimate from the 107.3 eV that Ozaki et al., 2016 give for Si 2p, which we take for the doublet's centre). ", "known_errors": "Our lab check was on OH, water and small molecules on oxides, half of them on TiO₂. r²SCAN missed 14 measured shifts between two lines of one element in one sample by 0.30 eV on average, or 11% of their mean size (HSE06 by 0.31 eV and PBEsol by 0.29 eV), and by 1.1 at most, and had the right sign in 14 of the 14 of 0.2 eV or more. It missed 4 distances between lines of unlike elements by 0.34 eV on average, or 0.16% (HSE06 by 0.26 eV and PBEsol by 0.53 eV), and by 0.5 at most. That met our own marks. It had no case like this one, with such a species on this sort of substrate, so these values' errors may be larger. The scale of Al is set in a metallic crystal, and carries over to other materials less well. On such scales r²SCAN's binding energies of gases were off from measurements by -0.1 to +0.1 eV for Sn, -1.2 to -0.3 eV for Ti, -1.1 to -0.3 eV for Cr, +0.3 to +0.4 eV for Fe and +0.2 to +0.9 eV for Co (at most 0.3%), and no other element was tested. A distance between such a line and another element's has that error too, and shifts between like compounds should be surer. On the molecules by which we chose the PAW files, r²SCAN's shifts differed on average from those of all-electron PySCF, whose whole core relaxes, by 0.15 eV for Al (6%; 6 molecules; 0.09 eV in the final-state part alone), 0.05 eV for C (1%; 10 molecules; 0.03 eV in the final-state part alone), 0.03 eV for O (2%; 8 molecules; 0.05 eV in the final-state part alone) and 0.18 eV for Si (7%; 6 molecules; 0.11 eV in the final-state part alone). In tests on a few insulators and semiconductors, a line moved by 0.03 eV on average and 0.16 at most with the holes twice as far apart, at the same coverage (21 holes, in PBEsol); by 0.03 eV on average and 0.10 at most with a thicker slab (9 holes, in PBEsol); by 0.01 eV on average and 0.08 at most with a finer k-mesh (15 holes, in PBEsol); by 0.03 eV on average and 0.13 at most with a cutoff of 600 eV and exact projectors (9 holes, in r²SCAN). Between our thin slabs of one compound, the distance of the substrate's own lines from each other varies by up to about 0.4 eV (0.7 in SrTiO₃). No shift of a surface species from a free molecule was checked against measurements, and such a one also has the error of the face's vacuum level. The lines are for this coverage, and include the field of the species in the other cells. In three PBEsol tests outside metals, a quarter of the coverage moved a line by 0.14 to 0.37 eV, or 14 to 27% of the species' change to the vacuum level. A line also depends on its structure: bonds 0.02 Å shorter moved one molecule's Hf 4f by 0.22 eV.", "substrate": {"about": "Its own lines are of a hole on one atom near the clean slab's middle, which is only 5 Å under its outermost atoms, moved by their initial-state shifts to the mean of that element's atoms there.", "binding_energy_eV": {"Si 2p3/2": {"r²SCAN": 108.81, "HSE06": 108.85, "PBEsol": 108.57}, "O 1s": {"r²SCAN": 538.17, "HSE06": 538.16, "PBEsol": 538.18}}, "standard_deviation_of_those_atoms'_levels_in_r²SCAN_eV": {"Si": 0.18, "O": 0.16}, "electronic_permittivity_in_the_slab's_middle_in_r²SCAN": 2.3, "change_of_the_vacuum_level_from_the_clean_face's_in_r²SCAN_eV": 0.26}, "lines": [{"line": "Al 2p3/2", "atom": "Al1", "which_is": "Al in AlEt3, bonded to 3 C, and to O of the surface", "atoms_like_it_with_itself": 1, "bond_lengths_ang": {"C": [1.98, 1.98, 1.99], "surface O": [2.05]}, "height_over_the_clean_face's_outermost_heavy_atom_ang": 0.9, "binding_energy_eV": {"r²SCAN": 77.65, "HSE06": 77.59, "PBEsol": 77.55}, "shifts": [{"from": "free AlEt3's Al bonded to 3 C", "eV": {"r²SCAN": -1.26, "HSE06": -1.29, "PBEsol": -1.32}, "initial-state_part_in_r²SCAN_eV": -0.51, "final-state_part_in_r²SCAN_eV": -0.75}], "in_r²SCAN": {"bader_charge_without_and_with_the_hole_e": [2.29, 2.33], "species'_gain_of_bader_electrons_with_the_hole": 0.11, "correction_for_the_hole's_images_already_included_eV": 2.45}}, {"line": "C 1s", "atom": "C2", "which_is": "C in AlEt3, bonded to 2 H, C and Al", "atoms_like_it_with_itself": 3, "bond_lengths_ang": {"H": [1.1, 1.1], "C": [1.54], "Al": [1.98]}, "height_over_the_clean_face's_outermost_heavy_atom_ang": -0.1, "binding_energy_eV": {"r²SCAN": 288.23, "HSE06": 288.25, "PBEsol": 288.31}, "shifts": [{"from": "free AlEt3's C bonded to 2 H, C and Al", "eV": {"r²SCAN": -1.13, "HSE06": -1.14, "PBEsol": -1.17}, "initial-state_part_in_r²SCAN_eV": -0.43, "final-state_part_in_r²SCAN_eV": -0.7}], "in_r²SCAN": {"bader_charge_without_and_with_the_hole_e": [-0.64, -1.28], "species'_gain_of_bader_electrons_with_the_hole": 0.06, "range_of_the_like_atoms'_initial-state_shifts_from_this_one_eV": [-0.11, 0.27], "correction_for_the_hole's_images_already_included_eV": 2.35}}, {"line": "C 1s", "atom": "C3", "which_is": "C in AlEt3, bonded to 3 H and C", "atoms_like_it_with_itself": 1, "bond_lengths_ang": {"H": [1.09, 1.09, 1.09], "C": [1.54]}, "height_over_the_clean_face's_outermost_heavy_atom_ang": 3.6, "binding_energy_eV": {"r²SCAN": 289.53, "HSE06": 289.54, "PBEsol": 289.53}, "shifts": [{"from": "free AlEt3's C bonded to 3 H and C", "eV": {"r²SCAN": -0.82, "HSE06": -0.81, "PBEsol": -0.84}, "initial-state_part_in_r²SCAN_eV": -0.33, "final-state_part_in_r²SCAN_eV": -0.49}], "in_r²SCAN": {"bader_charge_without_and_with_the_hole_e": [-0.02, -1.07], "species'_gain_of_bader_electrons_with_the_hole": 0.05, "correction_for_the_hole's_images_already_included_eV": 2.69}}, {"line": "C 1s", "atom": "C4", "which_is": "C in AlEt3, bonded to 3 H and C", "atoms_like_it_with_itself": 2, "bond_lengths_ang": {"H": [1.1, 1.1, 1.1], "C": [1.54]}, "height_over_the_clean_face's_outermost_heavy_atom_ang": -0.4, "binding_energy_eV": {"r²SCAN": 289.57, "HSE06": 289.57, "PBEsol": 289.54}, "shifts": [{"from": "free AlEt3's C bonded to 3 H and C", "eV": {"r²SCAN": -0.77, "HSE06": -0.78, "PBEsol": -0.83}, "initial-state_part_in_r²SCAN_eV": 0.13, "final-state_part_in_r²SCAN_eV": -0.9}], "in_r²SCAN": {"bader_charge_without_and_with_the_hole_e": [0.05, -1.07], "species'_gain_of_bader_electrons_with_the_hole": 0.05, "range_of_the_like_atoms'_initial-state_shifts_from_this_one_eV": [0.0, 0.2], "correction_for_the_hole's_images_already_included_eV": 2.32}}, {"line": "O 1s", "atom": "O5", "which_is": "surface O bonded to H and Si, and to Al of the species", "atoms_like_it_with_itself": 1, "bond_lengths_ang": {"H": [0.97], "Si": [1.67], "species Al": [2.05]}, "height_over_the_clean_face's_outermost_heavy_atom_ang": 0.0, "binding_energy_eV": {"r²SCAN": 539.61, "HSE06": 539.57, "PBEsol": 539.49}, "shifts": [{"from": "the substrate's own line", "eV": {"r²SCAN": 1.44, "HSE06": 1.41, "PBEsol": 1.31}, "initial-state_part_in_r²SCAN_eV": 1.15, "final-state_part_in_r²SCAN_eV": 0.29}], "in_r²SCAN": {"bader_charge_without_and_with_the_hole_e": [-1.5, null], "correction_for_the_hole's_images_already_included_eV": 2.34}}], "agreement_of_the_functionals": {"shifts_whose_sign_they_agree_on": 5, "shifts_whose_sign_they_disagree_on": 0, "their_mean_span": "0.06 eV, or 6% of the shifts' mean size"}, "clean_face's_top_atoms'_binding_energies_in_r²SCAN_eV": ["O bonded to H and Si, 0.3 Å deep: 538.64", "O bonded to 2 Si, 1.6 Å deep: 537.91"], "structure": {"about": "In Å, with z along the outward normal. The atoms with lines are numbered, and the rest of the species and the slab's nearest atoms follow.", "cell_ang": [[12.048, 0.0, 0.0], [-0.184, 12.041, 0.0], [0.0, 0.0, 25.0]], "atoms": ["Al1 0.00 0.00 0.00", "C2 0.47 -1.63 -1.03", "C3 0.03 -1.23 2.66", "C4 -0.73 -2.56 -1.28", "O5 -1.73 0.55 -0.95", "C 2.36 1.49 -1.13", "C 1.21 1.57 -0.12", "H 2.88 2.46 -1.23", "H 3.09 0.73 -0.82", "H 2.04 1.21 -2.13", "H 0.62 2.48 -0.30", "H 1.62 1.73 0.88", "H -1.45 -2.11 -1.98", "H -0.45 -3.53 -1.71", "H -1.28 -2.77 -0.35", "H 1.22 -2.17 -0.45", "H 0.96 -1.40 -1.99", "C -0.86 -0.38 1.74", "H 0.26 -2.20 2.22", "H 0.99 -0.74 2.86", "H -0.43 -1.42 3.64", "H -1.12 0.56 2.25", "H -1.82 -0.90 1.60", "H -2.32 -0.19 -0.76", "Si -2.46 1.74 -1.87", "H -7.39 2.06 -1.09", "O -4.03 1.45 -1.66", "O -1.71 3.13 -1.42", "O 0.11 2.71 -3.13", "O -2.12 1.48 -3.45", "O -0.02 0.02 -4.11", "O -6.43 2.17 -1.17", "O -3.65 -3.01 -3.44", "Si -0.61 3.97 -2.37", "O 1.20 -5.02 -3.53", "O 0.66 4.94 -1.92", "O 0.28 -2.68 -4.56", "O -1.31 -4.75 -4.28", "O -2.05 -1.45 -4.90", "Si 0.22 -4.32 -4.62", "O -6.06 -0.43 -1.50", "O 2.28 2.50 -5.11", "Si -0.60 1.55 -4.05", "Si -0.44 -1.29 -5.02", "O 2.50 4.77 -3.77", "Si -3.40 -2.31 -4.86", "Si -5.60 1.08 -2.01"]}, "run_times": ["the ground state of a slab in VASP, in PBEsol and then r²SCAN and then HSE06, with its answer to a field (117 atoms): 767 s on 16 vCPUs (Intel Xeon).", "a core hole of a slab in VASP, in PBEsol and then r²SCAN and then HSE06, 5 runs (117 atoms): 710 to 854 s each on 16 vCPUs (AMD EPYC, Intel Xeon)."]}